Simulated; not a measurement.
{"formula": "ZnTa4Te4Se4", "space_group": "F-43m", "property": "spin–orbit splittings at the band edges", "method": {"name": "r²SCAN with spin–orbit coupling", "program": "dft", "known_error": "In our tests on 11 semiconductors with no atom heavier than tellurium, r²SCAN's split-off energies were typically 5% under the measured ones (in Carrier and Wei, arXiv:cond-mat/0403409), while its gaps are usually too narrow, and its spin splittings have had only one test against measurement (Sakano et al., arXiv:1205.3005)."}, "notes": ["The bands, and so the gap, were made self-consistent with spin–orbit coupling, with no atom moved.", "Coordinates of k are in the reciprocal axes of the conventional cell.", "The remaining notes are on the crystal's structure and ground state.", "With spin–orbit coupling a gap in r²SCAN+rVV10 is usually too narrow, so it needn't be nearer the real one than the gap without."], "caution": "Some of these results are doubtful; see the notes after them.", "structure": {"cell": {"a": 10.874}, "sites": [["Zn", "4a", 0, 0, 0], ["Ta", "16e", 0.4009, 0.4009, 0.4009], ["Te", "16e", 0.1352, 0.1352, 0.1352], ["Se", "16e", 0.6308, 0.6308, 0.6308]], "relaxed_in": "r²SCAN+rVV10", "starting_structure": "a guess, made by putting other elements into another crystal's structure, and relaxing or resizing it with learned potentials"}, "values": {"r²SCAN_gap_without_the_coupling_eV": 0.48, "r²SCAN_gap_with_the_coupling_eV": 0.27, "valence_top_at": "near k = (0.02, 0.02, 0.02)", "conduction_bottom_at": "near k = (1, 0.08, 0)", "valence_spin_splitting_meV": 5, "conduction_spin_splitting_meV": 27, "conduction_spin_splitting_coefficient_α_eV_Å": 0.28}, "ground_state": {"method": "r²SCAN+rVV10", "program": "dft", "energy_above_hull_meV_per_atom": 0, "magnetic_order": "none"}, "notes_on_the_results": {"notes": ["In so narrow a gap the coupling may have inverted the bands, which this calculation doesn't check.", "r²SCAN's gap with the coupling, 0.27 eV, is well under HSE06's with spin–orbit coupling, 0.52, which can make the spin splittings many times too large.", "Without the coupling, the valence edge at Γ is a threefold level. With it, the second pair of levels there lies under 1 meV lower than the first, and the third 679 meV lower. The closest fit to one threefold level has a split-off energy of 679 meV. That doesn't count as a value, since without the coupling another level lies 498 meV lower, and the coupling here may be strong enough to mingle the two.", "Without the coupling, the conduction edge at X has three levels within 352 meV. With it, the second pair of levels there lies 236 meV higher than the first, and the third 551 meV higher. The closest fit to one threefold level has a split-off energy of 359 meV, with the reverse of the coupling's sign in p orbitals. That doesn't count as a value, since levels so far apart may be unrelated, and fit by chance.", "Spins at the valence edge: the band's two branches lie 5.2 meV apart. The edge lies 0.021 Å⁻¹ from Γ, where time reversal makes them meet, and under 1 meV higher than the band there. At Γ the level is fourfold, or nearly, so no one linear coefficient describes it. In the directions that were tried, a step of 0.004 Å⁻¹ parts the two levels nearest the gap as an α of up to 0.06 eV Å would, which doesn't count.", "Spins at the conduction edge: the band's two branches lie 27 meV apart. The edge lies 0.048 Å⁻¹ from X, where time reversal makes them meet, and 5.9 meV lower than the band there. Near X they part by 2αk, with a linear coefficient α of 0.28 eV Å across [1 0 0] and next to nothing along it. The spins turn the opposite way to k as k goes round the point, in Dresselhaus's pattern. Their component along any one axis makes up at most 50% of their squared length, with each direction of k weighted by its splitting squared. The points that are equivalent to it, or nearly, have other axes, and over them all the share is 33%. Rashba's pattern makes up 0% of the spins' squared length, with the same weights.", "The remaining notes are on the crystal's structure and ground state.", "In r²SCAN+rVV10, a gap as narrow as this crystal's is often half the real one, or less."]}, "run_times": {"this_property": ["r²SCAN single point, 2 runs (13 atoms): 10 s (3×3×3 k-mesh) and 15 s (5×5×5 k-mesh) on 4 vCPUs (AMD EPYC).", "r²SCAN single point with band energies, 3 runs (13 atoms, 4×4×4 k-mesh): from 14 s (bands at 6 k-points) to 26 s (bands at 33 k-points) on 4 vCPUs (AMD EPYC), summing to 59 s.", "r²SCAN+SOC single point with band energies (13 atoms, 4×4×4 k-mesh, with a search for the band edges over many further k-points): 28 s on 16 vCPUs (AMD EPYC).", "Together these used 13 vCPU-minutes."]}}